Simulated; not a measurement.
{"formula": "C16H15NO3", "space_group": "P-1", "property": "spin–orbit splittings at the band edges", "method": {"name": "r²SCAN with spin–orbit coupling", "program": "dft", "known_error": "In our tests on 11 semiconductors with no atom heavier than tellurium, r²SCAN's split-off energies were typically 5% under the measured ones (in Carrier and Wei, arXiv:cond-mat/0403409), while its gaps are usually too narrow, and its spin splittings have had only one test against measurement (Sakano et al., arXiv:1205.3005)."}, "notes": ["The bands, and so the gap, were made self-consistent with spin–orbit coupling, with no atom moved.", "The crystal has an inversion, which with time reversal keeps every level twofold, so no band's spins are split.", "Coordinates of k are in the reciprocal axes of the conventional cell.", "The remaining notes are on the crystal's structure and ground state.", "In a crystal of molecules, the gap in r²SCAN+rVV10 was typically 35 to 45% narrower than by G₀W₀ in our tests."], "caution": "The crystal's structure or ground state is in some doubt; see the notes after the results.", "structure": {"cell": {"a": 8.843, "b": 8.097, "c": 10.167, "alpha": 81.59, "beta": 71.39, "gamma": 69.97}, "sites": [["C", "2i", 0.005, 0.3487, 0.2607], ["C", "2i", 0.0651, 0.1732, 0.2248], ["C", "2i", 0.1157, 0.4338, 0.2636], ["C", "2i", 0.1307, 0.1215, 0.5709], ["C", "2i", 0.179, 0.7675, 0.0184], ["C", "2i", 0.2365, 0.0829, 0.1931], ["C", "2i", 0.2889, 0.3446, 0.2293], ["C", "2i", 0.2759, 0.2013, 0.6989], ["C", "2i", 0.2797, 0.2419, 0.8265], ["C", "2i", 0.348, 0.1678, 0.1946], ["C", "2i", 0.4076, 0.6723, 0.8218], ["C", "2i", 0.3983, 0.3142, 0.8325], ["C", "2i", 0.4079, 0.4317, 0.2332], ["C", "2i", 0.4005, 0.2223, 0.5782], ["C", "2i", 0.4781, 0.7094, 0.4146], ["C", "2i", 0.4814, 0.6561, 0.2891], ["H", "2i", -0.0231, 0.1092, 0.2219], ["H", "2i", 0.0097, 0.1003, 0.5934], ["H", "2i", 0.07, 0.5695, 0.2925], ["H", "2i", 0.105, 0.6994, -0.0063], ["H", "2i", 0.1288, 0.5818, 0.7136], ["H", "2i", 0.1484, 0.9025, 0.9757], ["H", "2i", 0.131, 0.2394, 0.5032], ["H", "2i", 0.1583, 0.7633, 0.1297], ["H", "2i", 0.1869, 0.2193, 0.9209], ["H", "2i", 0.2317, 0.0078, 0.5202], ["H", "2i", 0.2849, -0.0543, 0.1673], ["H", "2i", 0.3834, 0.6913, 0.5089], ["H", "2i", 0.4, 0.3451, 0.932], ["H", "2i", 0.4047, 0.1862, 0.4784], ["H", "2i", 0.4812, 0.0945, 0.1698], ["O", "2i", 0.1468, 0.1448, 0.7018], ["O", "2i", 0.3198, 0.7458, 0.7472], ["O", "2i", 0.3557, 0.6759, 0.9601], ["N", "2i", 0.3607, 0.5793, 0.2899]], "relaxed_in": "r²SCAN+rVV10", "starting_structure": "a measured one from the Crystallography Open Database"}, "values": {"r²SCAN_gap_without_the_coupling_eV": 2.49, "r²SCAN_gap_with_the_coupling_eV": 2.49, "valence_top_at": "zone-boundary point k = (0, 0.5, 0.5)", "conduction_bottom_at": "zone-boundary point k = (0, 0.5, 0.5)", "valence_spin_splitting_meV": 0, "valence_spin_splitting_coefficient_α_eV_Å": 0, "conduction_spin_splitting_meV": 0, "conduction_spin_splitting_coefficient_α_eV_Å": 0}, "ground_state": {"method": "r²SCAN+rVV10", "program": "dft", "energy_above_hull_meV_per_atom": 226, "magnetic_order": "none"}, "notes_on_the_results": {"notes": ["Without the coupling, neither edge is a threefold level that lies clear of the other bands, so no split-off energy is given.", "The remaining notes are on the crystal's structure and ground state.", "The crystal's relaxation moved far from the starting structure.", "Its volume ends 11% smaller and its cell's b ends 11% shorter than in the measured structure from which it began. The calculation leaves out thermal and zero-point expansion."]}, "run_times": {"this_property": ["r²SCAN single point, 2 runs (70 atoms): 15 s (18 k-points) and 22 s (75 k-points) on 16 vCPUs (Intel Xeon).", "r²SCAN single point with band energies, 2 runs (70 atoms, 18 k-points): 17 s (bands at 38 k-points) and 28 s (bands at 97 k-points) on 16 vCPUs.", "r²SCAN+SOC single point with band energies (70 atoms, 18 k-points, with a search for the band edges over many further k-points): 32 s on 16 vCPUs (Intel Xeon).", "Together these used 30 vCPU-minutes."]}}